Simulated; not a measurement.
{"formula": "SrMn4Sb12", "space_group": "Im-3", "property": "orbital make-up of the electronic states", "method": {"name": "r²SCAN, with Löwdin's projections of the states", "program": "our DFT code", "known_error": "In our tests on 61 crystals, our DFT code and VASP agreed within 0.05 eV on a centre and 1 point on a share nine times in ten, but another choice of orbitals often changes a share by 10 to 60% of itself, and typically moves a centre by 0.1 eV, or by 0.3 for an early metal's d and 0.7 for a metal's p."}, "notes": ["Our DFT code projects the states on free atoms' orbitals, made orthogonal by Löwdin's method, and our own script averages over energy, so counts and shares are approximate.", "A shell's centre is the mean energy of the middle 80% of its filled states, over all its element's atoms, and its marks are the means around their 10% and 90% points. Its count includes its share of the bonds, so a formally empty shell has one too.", "Energies are from the Fermi level, and states are counted down to −12 eV, or −17 for Sb 5s and Sb 5p. A shell may have gaps between its marks, so its centre is a mean and needn't be a level. Weight in a distant band can pull a mark far out, and the centre too.", "Densities of states are of both spins, and are converged to about 5%, except beside narrow peaks and in dips. Those at the Fermi level are averaged over about 0.1 eV, so beside a steep edge they take in its tail.", "The rest of the states lies in shells that aren't named, such as most elements' outer s, or in no orbital, as between the atoms. Most metals' empty p shells aren't projected on, so their neighbours' counts and shares take in part of that weight.", "The empty d shell of Sr is projected on for the shares, and not for the counts.", "The d shell of Sr is wide enough to take in part of the neighbours' states, so its weight at the Fermi level can be too high.", "These states are calculated without spin–orbit coupling, which would split Sb 5p.", "The remaining notes are on the crystal's structure and ground state.", "r²SCAN can give a metal moments that are too large, or that the real one lacks, and can choose the wrong order."], "caution": "The crystal's structure or ground state is in some doubt; see the notes after the results.", "values": {"filled_shells": {"Mn 3d": {"electrons_per_atom": 5.6, "centre_eV": -3.33, "lower_mark_eV": -4.5, "upper_mark_eV": -1.4}, "Sb 5s": {"electrons_per_atom": 1.8, "centre_eV": -9.54, "lower_mark_eV": -11.6, "upper_mark_eV": -5.1}, "Sb 5p": {"electrons_per_atom": 3.5, "centre_eV": -3.16, "lower_mark_eV": -6.6, "upper_mark_eV": -1.1}}, "states_at_the_fermi_level_per_eV_per_atom": 0.42, "mean_states_per_eV_per_atom_in_ranges_from_the_fermi_level": {"−1.5 to 0 eV": 0.37, "−0.3 to 0 eV": 0.42, "0 to 0.3 eV": 0.48, "0 to 1.5 eV": 0.7}, "shares_at_the_fermi_level_percent": {"Sb 5p": 53, "Mn 3d": 30, "Sb 5s": 7, "Sr 4d": 5, "the rest": 6}, "states_at_the_fermi_level_per_eV_per_atom_of_its_element": {"Sr 4d": 0.33, "Mn 3d": 0.53, "Sb 5s": 0.039, "Sb 5p": 0.31}}, "structure": {"cell": {"a": 9.632}, "sites": [["Sr", "2a", 0, 0, 0], ["Mn", "8c", 0.25, 0.25, 0.25], ["Sb", "24g", 0, 0.1504, 0.3428]], "relaxed_in": "r²SCAN", "starting_structure": "a calculated one from the Alexandria database"}, "ground_state": {"method": "r²SCAN", "program": "our DFT code", "energy_above_hull_meV_per_atom": 68, "magnetic_order": "antiferromagnetic"}, "notes_on_the_results": {"notes": ["Within 1.5 eV of the Fermi level the density of states, per eV and atom and averaged over about 0.1 eV, is highest (0.96) at +0.95 eV. Within 1.5 eV of the Fermi level it is lowest (0.16) at −1.00 eV.", "The remaining notes are on the crystal's structure and ground state.", "In its magnetic order, a distortion strains the crystal by up to 0.4% and shifts atoms by up to 0.03 Å, which is averaged out in the structure that is given."]}, "run_times": {"this_property": ["Our DFT code, r²SCAN single point with density of states, 2 runs (34 atoms, 4×4×4 k-mesh, 7×7×7 k-mesh for the density of states, spin-polarised): 7.0 to 7.2 min each on 16 vCPUs (AMD EPYC).", "Of these, the runs added for the analysis of the shells (methods run: r²SCAN) used 1.9 vCPU-hours.", "Of these, the runs added for the analysis of the Fermi level (methods run: r²SCAN) used 1.9 vCPU-hours.", "A calculation may also rest on runs that weren't added for it."]}}